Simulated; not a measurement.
{"formula": "PdP2", "space_group": "C2/c", "property": "self-trapping of a carrier as a small polaron", "of": {"carrier": "hole"}, "method": {"name": "r²SCAN supercell at one k-point, searched from several distortions in PBEsol, with the carrier's self-interaction avoided by taking its energy from an orbital of the distorted, neutral cell and its forces from a run with a twentieth of it", "program": "VASP 6.6.1, with our DFT code for the permittivities", "known_error": "In 34 cases in oxides and halides, of which only three were free holes, it agreed with measurement on whether a carrier traps itself."}, "caution": "Some of these results are doubtful; see the notes after them.", "structure": {"cell": {"a": 6.894, "b": 5.864, "c": 5.887, "beta": 121.67}, "sites": [["Pd", "4c", 0.25, 0.25, 0], ["P", "8f", 0.1862, 0.1241, 0.334]], "relaxed_in": "r²SCAN", "starting_structure": "a calculated one from the Materials Project"}, "values": {"trapping_energy_eV": 0.0}, "ground_state": {"method": "r²SCAN", "program": "our DFT code", "energy_above_hull_meV_per_atom": 0, "magnetic_order": "none"}, "notes_on_the_results": {"notes": ["The supercell has 54 atoms, and its images lie 10.0 Å apart. In that cell, at one mean-value k-point, away from Γ, VASP relaxed four starting distortions with PBEsol, in which none bound the hole, and then the likeliest of them with r²SCAN. In r²SCAN, at that k-point, the undistorted cell's highest filled orbital is 89% on Pd and 11% on P, counting only what lies within spheres about the atoms.", "No self-trapped hole was found. From the likeliest starting structure it spread too far to count as localised in both functionals, even when the forces that it exerts on the atoms were artificially increased. So the trapping energy is given as 0. A large polaron, wider than the cell, isn't ruled out.", "A starting distortion around a single atom was calculated for Pd and P. Much of the valence-band top lies on Pd.", "The remaining notes are on the crystal's structure and ground state.", "At its size, the gap in r²SCAN is typically 20 to 40% too narrow, by our tests, and can be under half the real one."]}, "run_times": {"this_property": ["Our DFT code, r²SCAN single point (6 atoms, 100 k-points): 6 s on 4 vCPUs (AMD EPYC).", "Our DFT code, r²SCAN DFPT Γ-point phonons, permittivity and Born charges with their ground state (6 atoms, 216 k-points, 405-point k-mesh for the density and further k-points of its own for the field's response): 43 s on 16 vCPUs (AMD EPYC)."]}}